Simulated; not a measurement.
{"formula": "Cs4LaNp3O12", "space_group": "I4/mmm", "property": "magnetic ground state among collinear orders", "method": {"name": "r²SCAN+U (U = 1 eV on Np)", "program": "dft", "known_error": "Our tests don't give its error for the magnetic order of a compound of Np or Pu, and it can choose the wrong order, or give one to a crystal that really has none."}, "notes": ["The moments are spins alone, and a site's is that within a sphere whose radius is about 0.4 of its atom's shortest bond.", "A label such as Np2 counts that element's sites, in the structure's order.", "The values with spin–orbit coupling rest on a further run, with no atom moved and the spins started along c. All the others leave it out. A small change in an actinide's spin doesn't show that the coupling matters little.", "The moments on neptunium are the spins alone, without the orbital moment, which opposes the spin and is usually as large or larger. The real moments on neptunium, and their order, may be quite different, or they may vanish.", "With spin–orbit coupling a gap in r²SCAN+U is usually too narrow, so it needn't be nearer the real one than the gap without.", "With a U, an order of the f orbitals can distort a crystal far more than it really does."], "caution": "Some of these results are doubtful; see the notes after them.", "structure": {"cell": {"a": 8.861, "c": 8.857}, "sites": [["Cs", "8f", 0.25, 0.25, 0.25], ["La", "2a", 0, 0, 0], ["Np", "2b", 0, 0, 0.5], ["Np", "4c", 0, 0.5, 0], ["O", "4d", 0, 0.5, 0.25], ["O", "4e", 0, 0, 0.2811], ["O", "8i", 0.2727, 0, 0], ["O", "8j", 0.2353, 0.5, 0]], "relaxed_in": "r²SCAN+U (U = 1 eV on Np)", "starting_structure": "a calculated one from the Alexandria database"}, "values": {"magnetic_order": "antiferromagnetic", "kind_of_order_is_decided_in_this_method": true, "net_moment_μB_per_formula_unit": 0.0, "site_moments_μB": {"Np2": [1.07, -1.07], "Np1": [1.68, -1.68], "O4": [0.06, -0.06], "O3": [0.06, -0.06], "O2": [0.09, -0.09]}, "with_spin_orbit": {"sizes_of_spin_moments_μB": {"Np": {"from": 0.98, "to": 1.59}}}, "without_it_on_the_same_k_points": {"sizes_of_spin_moments_μB": {"Np": {"from": 1.07, "to": 1.68}}}, "list_of_orders_from_another_structure_or_filling": [{"order": "the ground state's order (spins opposed in 1/3 of the Np–Np pairs at 4.42 Å)", "energy_meV_per_magnetic_atom": -8.9}, {"order": "parallel spins", "energy_meV_per_magnetic_atom": 0}, {"order": "spins opposed in 2/3 of the Np–Np pairs at 4.42 Å", "energy_meV_per_magnetic_atom": 3.6}, {"order": "spins opposed in all of the Np–Np pairs at 4.42 Å", "energy_meV_per_magnetic_atom": 108}]}, "ground_state": {"method": "r²SCAN+U", "program": "dft", "energy_above_hull_meV_per_atom": 53}, "notes_on_the_results": {"notes": ["By their coarse meshes of k-points, the list's energies can be several meV off.", "The runs in the list of orders had another structure, spin state or filling of the orbitals than the ground state, so their energies don't measure the coupling of its spins.", "The crystal's relaxation began in space group Im-3m with 20 atoms in the primitive cell, and didn't keep that symmetry.", "Spins are opposed in all of the Np2–Np2 pairs at 4.43 Å and in none of the Np1–Np2 pairs at 4.43 Å. The spins form alternating (001) layers, 4.4 Å apart. In the usual cubic axes of the undistorted crystal, they are (100) layers. The pairs that O bridges at over 140° are Np–O–Np at 4.43 Å (180°), 1/3 opposed.", "This is the lowest state found from five collinear starts. The list's distances and energies, per Np, are from rougher runs with fewer k-points, on the structure to which parallel spins first relaxed. With the two compared states relaxed and with the full k-points, this state lies 4.4 meV per Np below parallel spins. The list leaves out the state without moments, which lies at +805. In the list, the states at 0, +3.6 and +108 are metals.", "Parallel spins gain 141 meV per Np by a distortion that changes the crystal's symmetry, to which an opposed order led, and the comparison allows for that. Much of that gain may come from another filling of the f orbitals, and not from the atoms' moves.", "The electrons with a U may settle in several states, and this is the lowest that a search found in this cell. The orbitals with a U have less symmetry than the starting structure, and the atoms were free to follow. A run that starts from free atoms' orbitals, with high parallel spins, ends instead in a metal. That lies 7 meV per atom above the lowest state that a search of the orbitals finds, with both on a starting guess that a learned potential had relaxed and DFT hadn't.", "The ground state's band edges weren't searched for again with spin–orbit coupling, so its gap with that may be too wide."]}}